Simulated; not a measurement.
{"material": "amorphous SiO₂/largely crystalline HfO₂ with an oxide layer of 50% Ba and 50% W", "family": "dipole layers between amorphous silica and largely crystalline hafnia", "design": {"dopant": "Ba", "codopant": "W", "share": 50}, "added_cations_1e14_per_cm2": {"Ba": 3.63, "W": 3.63}, "method": "Learned potentials made this structure. NEP89 quenched the two films, and PET-MAD relaxed them, and then, with every mass set to 25 u, melted the middle of the stack at 5000 K, held it at 3200 K for 4.5 ps, cooled it to 1400 K in 9 ps and then to 100 K, and relaxed it. r²SCAN at 500 eV (PAW, Γ point, dipole correction) then relaxed it for up to 12 steps, towards 0.12 eV/Å. Atoms tagged 0 stayed where the potentials put them, and those tagged 2 moved as one body. The undoped stacks' and crystalline oxides' values were calculated beforehand in the DFT code, with the same PAW files. A threshold shift is the vacuum step of a blank, which is the same stack with a layer of HfO₂, less this stack's.", "check_against_measurements": "This method missed its check: for six elements, differences between mean shifts were 0.32 V off, where 0.25 was allowed and predicting no change gives 0.44. That supports a large change's direction, and not its size. The other quantities are unchecked. No measured shift was compared for Ba. No measured shift was compared for W.", "limits": "There is no silicon channel, gate metal or fixed charge, and the layer was put at the interface by hand. The potentials have no explicit long-range electrostatics. PET-MAD's energies favour large dipoles more than r²SCAN's do, so it probably exaggerates differences between layers. The slab's free faces can set its gap. The melt's height is fixed by an assumed volume for each oxide, which the added thickness mostly repeats.", "note": "This is one small glass. Its step scatters from glass to glass by 0.6 to 1.2 V, depending on the layer, so only the mean of many is a prediction. A state's shares are as the DFT code divides it among the atoms, and another division would give other shares.", "zero_of_the_shifts": "The blank only adds HfO₂ to HfO₂, which should shift nothing, yet its vacuum step lies 0.26 ± 0.05 V from that of the stack with no layer, for an unknown cause. So the zero of these shifts is unsure by about that much, and those from the blank were mostly more negative than the measured ones.", "threshold_shift_of_all_cells_V": {"mean": -0.804, "standard_error": 0.086, "cells": 128, "mean_from_the_stack_with_no_layer": -0.54}, "r2SCAN": {"vacuum_step_hafnia_less_silica_eV": -0.207, "slab_gap_eV": 3.054, "highest_filled_state_shares": {"Si": 0.0, "O": 0.94, "Hf": 0.05, "W": 0.0, "Ba": 0.0}, "lowest_empty_state_shares": {"Si": 0.02, "O": 0.39, "Hf": 0.06, "W": 0.53, "Ba": 0.01}, "threshold_shift_V": -1.815, "largest_force_left_eV_per_angstrom": 0.115, "dopants": {"Ba": {"effective_coordination_number": 5.67, "oxygen_bond_angstrom": 2.737, "share_of_its_oxygens_on_Si": 0.55, "share_of_its_oxygens_on_Hf": 0.45}, "W": {"effective_coordination_number": 4.42, "oxygen_bond_angstrom": 1.825, "share_of_its_oxygens_on_Si": 0.25, "share_of_its_oxygens_on_Hf": 0.6}}, "Si_O_Si_bridges": 41, "oxygens_on_one_Si": 14, "O_O_bonds": 0}, "structure_from_the_learned_potentials": {"cell_angstrom": [10.5, 10.5, 30.0], "elements": "Si O Si O Si O Si Si O O O Si O Si O O O Si O O O O Si O Si O O O O Si O O O O O O Si Si Si Si Si O O O O O Si O O O O O O O O O Si O O O Si Si O O O Si O Si O O Si Si O O Hf Hf O O Hf O Hf O O O O Hf Hf O Hf O Hf O O Hf O O O O O Hf O Hf O O O O Hf O O O O Hf O O Hf O O Hf Hf O O Hf O Hf Hf O Hf O O O Hf O O O Hf O O O O O O Hf Hf O W W W O O O Ba O O O Ba O O O O O W O O O Ba Ba O O", "tags": "010100001111110111111101100110010010111010000111100000100001010011010010121221122121122112221112211121211111221211112211122212121221221222121222111111111111111111111111", "positions_angstrom": [[3.743, 9.258, 7.278], [4.535, 3.512, 11.103], [0.996, 9.025, 6.436], [2.253, 2.871, 9.924], [5.669, 6.847, 7.444], [3.729, 0.395, 7.491], [1.188, 6.043, 6.117], [9.689, 3.949, 5.885], [10.2, 9.08, 11.716], [4.136, 9.719, 12.33], [10.237, 1.124, 13.61], [8.585, 0.26, 8.855], [1.202, 7.546, 10.255], [1.196, 3.734, 10.884], [6.398, 7.084, 8.869], [6.716, 7.166, 13.5], [4.038, 1.069, 10.623], [2.453, 3.897, 14.773], [0.193, 4.547, 9.905], [8.376, 9.108, 8.362], [1.55, 2.553, 14.674], [0.252, 2.998, 11.942], [3.985, 4.706, 6.238], [6.257, 8.151, 17.334], [2.132, 9.402, 16.221], [5.349, 4.508, 5.312], [6.988, 3.467, 7.146], [8.596, 0.134, 10.468], [1.728, 7.836, 15.93], [10.188, 5.199, 8.551], [9.614, 4.097, 7.512], [1.99, 9.978, 10.456], [8.946, 6.193, 8.835], [3.477, 3.138, 6.476], [1.366, 7.58, 13.086], [4.702, 2.614, 8.558], [3.76, 4.537, 12.147], [7.512, 8.414, 14.063], [3.86, 2.536, 9.984], [4.295, 1.884, 7.174], [1.313, 1.077, 13.956], [2.595, 9.152, 6.128], [4.532, 5.652, 7.488], [8.241, 4.316, 5.18], [0.747, 9.041, 8.047], [2.215, 4.753, 11.664], [0.485, 7.646, 11.731], [8.029, 8.009, 10.637], [9.895, 6.503, 12.117], [8.18, 1.117, 6.142], [0.695, 7.567, 5.769], [9.844, 1.242, 8.151], [0.072, 10.287, 5.948], [0.232, 5.026, 5.299], [7.777, 9.546, 12.786], [2.716, 5.594, 5.713], [6.854, 4.629, 5.994], [5.634, 1.477, 6.361], [7.288, 1.22, 8.552], [9.526, 4.6, 13.747], [9.772, 1.103, 6.5], [8.651, 9.327, 11.441], [5.046, 8.304, 6.941], [3.22, 8.6, 8.671], [4.672, 5.802, 12.198], [8.004, 7.609, 9.052], [6.85, 6.189, 6.504], [1.757, 8.799, 9.357], [0.929, 5.877, 7.728], [10.278, 2.436, 5.701], [3.083, 0.079, 11.521], [7.044, 1.832, 7.056], [5.852, 6.433, 19.666], [3.283, 3.058, 22.807], [2.712, 3.25, 20.704], [2.034, 6.55, 24.394], [6.137, 4.804, 24.818], [0.882, 2.853, 20.17], [1.034, 9.487, 19.632], [0.887, 4.8, 24.82], [2.034, 3.052, 24.394], [6.37, 0.436, 20.628], [8.532, 3.051, 22.808], [7.582, 8.37, 20.798], [9.892, 4.972, 21.231], [9.946, 8.3, 23.29], [7.284, 3.052, 24.394], [9.741, 1.169, 21.302], [2.371, 6.107, 16.816], [0.89, 8.3, 24.814], [4.696, 8.304, 23.289], [5.811, 10.054, 23.004], [7.623, 5.782, 17.396], [10.409, 6.482, 14.147], [3.636, 3.796, 13.645], [0.889, 1.302, 24.817], [8.531, 6.555, 22.807], [4.528, 8.315, 21.163], [5.664, 2.433, 18.604], [5.545, 6.232, 17.629], [3.33, 4.805, 24.766], [7.577, 6.431, 20.756], [0.56, 6.548, 23.004], [1.539, 9.778, 17.664], [2.131, 7.754, 19.934], [3.795, 9.507, 16.029], [4.341, 10.213, 20.493], [4.529, 4.594, 21.139], [0.562, 3.052, 23.003], [3.281, 10.051, 22.806], [10.394, 8.292, 21.1], [9.947, 4.8, 23.291], [2.116, 5.215, 20.746], [3.63, 5.99, 18.491], [8.304, 10.254, 20.635], [4.183, 6.629, 16.186], [8.581, 1.306, 24.765], [2.033, 10.05, 24.391], [0.545, 6.47, 20.388], [3.181, 3.014, 18.728], [5.485, 4.342, 16.875], [9.947, 1.303, 23.29], [6.139, 1.302, 24.819], [7.283, 6.553, 24.393], [6.292, 2.57, 20.449], [3.331, 8.302, 24.764], [3.811, 6.458, 20.491], [3.331, 1.304, 24.759], [9.62, 10.027, 19.121], [8.578, 4.803, 24.762], [4.696, 4.803, 23.29], [7.43, 4.242, 20.606], [8.582, 8.303, 24.766], [8.531, 10.054, 22.808], [9.447, 3.054, 20.554], [5.81, 3.053, 23.005], [3.282, 6.553, 22.807], [6.14, 8.305, 24.817], [6.77, 0.422, 17.026], [0.558, 10.051, 23.004], [10.003, 5.737, 16.112], [4.699, 1.302, 23.288], [7.285, 10.052, 24.395], [5.81, 6.554, 23.003], [5.527, 9.705, 16.889], [9.301, 2.829, 13.385], [9.36, 5.505, 17.764], [8.999, 7.913, 14.556], [2.42, 0.183, 20.228], [9.08, 6.535, 19.371], [9.238, 1.261, 17.2], [4.701, 9.965, 18.498], [7.889, 2.75, 12.322], [4.382, 1.733, 21.104], [7.242, 5.511, 11.786], [2.939, 4.036, 16.34], [0.74, 6.075, 18.304], [9.473, 3.816, 18.316], [6.445, 9.343, 14.955], [4.435, 1.68, 16.204], [4.422, 2.978, 17.388], [8.068, 1.866, 19.649], [8.471, 2.423, 14.911], [1.548, 10.416, 15.069], [5.872, 1.022, 13.357], [4.052, 7.651, 13.767], [1.706, 5.353, 14.755], [2.258, 0.954, 12.653]]}, "structure_after_r2SCAN": {"cell_angstrom": [10.5, 10.5, 30.0], "elements": "Si O Si O Si O Si Si O O O Si O Si O O O Si O O O O Si O Si O O O O Si O O O O O O Si Si Si Si Si O O O O O Si O O O O O O O O O Si O O O Si Si O O O Si O Si O O Si Si O O Hf Hf O O Hf O Hf O O O O Hf Hf O Hf O Hf O O Hf O O O O O Hf O Hf O O O O Hf O O O O Hf O O Hf O O Hf Hf O O Hf O Hf Hf O Hf O O O Hf O O O Hf O O O O O O Hf Hf O W W W O O O Ba O O O Ba O O O O O W O O O Ba Ba O O", "tags": "010100001111110111111101100110010010111010000111100000100001010011010010121221122121122112221112211121211111221211112211122212121221221222121222111111111111111111111111", "positions_angstrom": [[3.743, 9.258, 7.278], [4.577, 3.353, 11.088], [0.996, 9.025, 6.436], [2.274, 2.812, 9.867], [5.669, 6.847, 7.444], [3.729, 0.395, 7.491], [1.188, 6.043, 6.117], [9.689, 3.949, 5.885], [10.277, 8.999, 11.645], [4.24, 9.64, 12.233], [10.435, 1.02, 13.578], [8.59, 0.253, 8.846], [1.25, 7.471, 10.184], [1.244, 3.677, 10.839], [6.398, 7.084, 8.869], [6.898, 7.043, 13.368], [4.059, 0.937, 10.452], [2.659, 3.832, 14.721], [0.228, 4.517, 9.879], [8.354, 9.11, 8.333], [1.72, 2.508, 14.619], [0.316, 2.893, 11.871], [3.985, 4.706, 6.238], [6.785, 7.958, 17.191], [2.522, 9.366, 16.121], [5.349, 4.508, 5.312], [6.988, 3.467, 7.146], [8.668, 0.111, 10.445], [2.126, 7.794, 15.897], [10.188, 5.199, 8.551], [9.614, 4.097, 7.512], [1.99, 9.915, 10.479], [8.946, 6.193, 8.835], [3.477, 3.138, 6.476], [1.47, 7.492, 12.995], [4.702, 2.614, 8.558], [3.854, 4.453, 12.072], [7.69, 8.285, 13.947], [3.867, 2.445, 9.958], [4.295, 1.884, 7.174], [1.516, 1.024, 13.903], [2.595, 9.152, 6.128], [4.532, 5.652, 7.488], [8.241, 4.316, 5.18], [0.747, 9.041, 8.047], [2.288, 4.664, 11.63], [0.551, 7.562, 11.668], [8.073, 7.991, 10.613], [9.98, 6.407, 12.035], [8.18, 1.117, 6.142], [0.695, 7.567, 5.769], [9.844, 1.242, 8.151], [0.072, 10.287, 5.948], [0.232, 5.026, 5.299], [7.899, 9.496, 12.754], [2.716, 5.594, 5.713], [6.854, 4.629, 5.994], [5.634, 1.477, 6.361], [7.288, 1.22, 8.552], [9.671, 4.5, 13.681], [9.772, 1.103, 6.5], [8.735, 9.291, 11.397], [5.046, 8.304, 6.941], [3.22, 8.6, 8.671], [4.773, 5.715, 12.029], [8.002, 7.612, 9.04], [6.85, 6.189, 6.504], [1.761, 8.773, 9.352], [0.929, 5.877, 7.728], [10.278, 2.436, 5.701], [3.171, 0.004, 11.455], [7.044, 1.832, 7.056], [6.342, 6.256, 19.466], [3.906, 2.834, 22.579], [3.255, 3.026, 20.491], [2.657, 6.326, 24.166], [6.761, 4.58, 24.59], [1.436, 2.641, 19.929], [1.525, 9.319, 19.498], [1.511, 4.577, 24.592], [2.658, 2.828, 24.166], [6.866, 0.223, 20.339], [9.156, 2.828, 22.58], [8.1, 8.161, 20.658], [10.504, 4.713, 21.012], [10.569, 8.076, 23.062], [7.908, 2.829, 24.166], [10.323, 0.928, 21.061], [2.796, 6.034, 16.731], [1.513, 8.077, 24.586], [5.32, 8.08, 23.061], [6.435, 9.83, 22.776], [7.994, 5.411, 17.364], [10.565, 6.358, 14.068], [3.807, 3.726, 13.568], [1.513, 1.079, 24.589], [9.155, 6.331, 22.579], [5.068, 8.091, 20.958], [6.258, 2.495, 18.263], [5.989, 6.066, 17.433], [3.954, 4.582, 24.538], [8.024, 6.235, 20.608], [1.183, 6.325, 22.776], [1.947, 9.805, 17.547], [2.639, 7.564, 19.611], [4.158, 9.498, 15.859], [4.828, 10.003, 20.33], [5.109, 4.388, 20.916], [1.186, 2.829, 22.776], [3.904, 9.828, 22.578], [10.96, 8.061, 20.912], [10.57, 4.576, 23.063], [2.672, 5.01, 20.556], [4.137, 5.68, 18.307], [8.798, 10.046, 20.451], [4.581, 6.658, 16.084], [9.205, 1.082, 24.537], [2.656, 9.827, 24.163], [1.086, 6.242, 20.183], [3.736, 2.784, 18.532], [5.832, 4.285, 16.426], [10.57, 1.079, 23.062], [6.762, 1.078, 24.591], [7.906, 6.329, 24.165], [6.818, 2.396, 20.15], [3.955, 8.079, 24.536], [4.351, 6.245, 20.295], [3.954, 1.08, 24.531], [10.071, 9.74, 18.944], [9.202, 4.58, 24.534], [5.32, 4.58, 23.062], [7.988, 4.036, 20.422], [9.205, 8.079, 24.538], [9.154, 9.83, 22.58], [10.006, 2.821, 20.336], [6.434, 2.829, 22.777], [3.905, 6.329, 22.579], [6.763, 8.081, 24.589], [7.109, 0.209, 16.902], [1.181, 9.828, 22.776], [10.258, 5.719, 16.011], [5.322, 1.079, 23.06], [7.908, 9.829, 24.167], [6.434, 6.331, 22.775], [5.918, 9.456, 16.751], [9.447, 2.716, 13.378], [9.753, 5.269, 17.662], [9.169, 7.817, 14.46], [2.911, -0.006, 20.128], [9.553, 6.321, 19.23], [9.7, 0.942, 17.039], [5.048, 9.661, 18.345], [7.974, 2.607, 12.399], [4.947, 1.551, 20.843], [7.387, 5.352, 11.71], [3.264, 3.952, 16.235], [1.188, 5.806, 18.132], [9.991, 3.562, 18.101], [6.609, 9.167, 14.843], [4.86, 1.625, 15.938], [4.889, 2.914, 17.126], [8.597, 1.646, 19.432], [8.742, 2.332, 14.955], [1.842, 10.349, 14.971], [5.907, 0.942, 13.451], [4.217, 7.556, 13.646], [1.944, 5.298, 14.705], [2.451, 0.962, 12.587]]}, "run_times": ["melt and quench of 2 cells with the learned potential PET-MAD, 64 runs (168 atoms): 2,217 to 6,016 s each on 4 vCPUs (AMD EPYC, Intel Xeon).", "r²SCAN relaxation, 128 runs (168 atoms): 144 to 1,282 s each on 16 vCPUs (AMD EPYC, Intel Xeon).", "HSE06 single point, 4 runs (168 atoms): 447 to 1,241 s each on 16 vCPUs (AMD EPYC, Intel Xeon)."]}